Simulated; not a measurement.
{"formula": "YAu2ZnGa", "space_group": "I-4m2", "property": "orbital make-up of the electronic states", "method": {"name": "r²SCAN, with Löwdin's projections of the states", "program": "our DFT code", "known_error": "In our tests on 61 crystals, our DFT code and VASP agreed within 0.05 eV on a centre and 1 point on a share nine times in ten, but another choice of orbitals often changes a share by 10 to 60% of itself, and typically moves a centre by 0.1 eV, or by 0.3 for an early metal's d and 0.7 for a metal's p."}, "notes": ["Our DFT code projects the states on free atoms' orbitals, made orthogonal by Löwdin's method, and our own script averages over energy, so counts and shares are approximate.", "A shell's centre is the mean energy of the middle 80% of its filled states, over all its element's atoms, and its marks are the means around their 10% and 90% points. Its count includes its share of the bonds, so a formally empty shell has one too.", "In our tests against measurement (in arXiv:1505.05245 and arXiv:2007.11150), r²SCAN put the d states of Zn and Cd 1.6 to 3.2 eV too high.", "Energies are from the Fermi level, and states are counted down to −12 eV, or −17 for Y 4d, Zn 3d, Ga 4s and Ga 4p. A shell may have gaps between its marks, so its centre is a mean and needn't be a level. Weight in a distant band can pull a mark far out, and the centre too.", "Densities of states are of both spins, and are converged to about 5%, except beside narrow peaks and in dips. Those at the Fermi level are averaged over about 0.1 eV, so beside a steep edge they take in its tail.", "The rest of the states lies in shells that aren't named, such as most elements' outer s, or in no orbital, as between the atoms. Most metals' empty p shells aren't projected on, so their neighbours' counts and shares take in part of that weight.", "The d shell of Y is wide enough to take in part of the neighbours' states, so its weight in the filled states and at the Fermi level can be too high.", "These states are calculated without spin–orbit coupling, which would split Au 5d."], "values": {"filled_shells": {"Y 4d": {"electrons_per_atom": 2.1, "centre_eV": -2.71, "lower_mark_eV": -6.4, "upper_mark_eV": -0.3}, "Au 5d": {"electrons_per_atom": 9.6, "centre_eV": -5.26, "lower_mark_eV": -6.5, "upper_mark_eV": -4.0}, "Zn 3d": {"electrons_per_atom": 10.0, "centre_eV": -7.63, "lower_mark_eV": -7.8, "upper_mark_eV": -6.6}, "Ga 4s": {"electrons_per_atom": 1.5, "centre_eV": -6.55, "lower_mark_eV": -9.5, "upper_mark_eV": -1.6}, "Ga 4p": {"electrons_per_atom": 2.7, "centre_eV": -3.55, "lower_mark_eV": -7.5, "upper_mark_eV": -0.5}}, "states_at_the_fermi_level_per_eV_per_atom": 0.43, "mean_states_per_eV_per_atom_in_ranges_from_the_fermi_level": {"−1.5 to 0 eV": 0.41, "−0.3 to 0 eV": 0.44, "0 to 0.3 eV": 0.42, "0 to 1.5 eV": 0.38}, "shares_at_the_fermi_level_percent": {"Y 4d": 33, "Ga 4p": 28, "Au 5d": 8, "Ga 4s": 3, "the rest": 28}, "states_at_the_fermi_level_per_eV_per_atom_of_its_element": {"Y 4d": 0.71, "Au 5d": 0.083, "Zn 3d": 0.009, "Ga 4s": 0.057, "Ga 4p": 0.61}}, "structure": {"cell": {"a": 3.948, "c": 12.489}, "sites": [["Y", "2a", 0, 0, 0], ["Au", "4e", 0, 0, 0.3906], ["Zn", "2c", 0, 0.5, 0.25], ["Ga", "2d", 0, 0.5, 0.75]], "relaxed_in": "r²SCAN", "starting_structure": "a calculated one from the Alexandria database"}, "ground_state": {"method": "r²SCAN", "program": "our DFT code", "energy_above_hull_meV_per_atom": 36, "magnetic_order": "none"}, "notes_on_the_results": {"notes": ["Within 1.5 eV of the Fermi level the density of states, per eV and atom and averaged over about 0.1 eV, is highest (0.47) at −0.75 eV. Within 1.5 eV of the Fermi level it is lowest (0.29) at +1.25 eV."]}, "run_times": {"this_property": ["Our DFT code, r²SCAN single point with density of states (5 atoms, 10×10×10 k-mesh, 18×18×18 k-mesh for the density of states): 27 s on 16 vCPUs (AMD EPYC)."]}}